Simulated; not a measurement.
{"formula": "ZrTa2Mo", "space_group": "Immm", "property": "orbital make-up of the electronic states", "method": {"name": "r²SCAN, with Löwdin's projections of the states", "program": "our DFT code", "known_error": "In our tests on 61 crystals, our DFT code and VASP agreed within 0.05 eV on a centre and 1 point on a share nine times in ten, but another choice of orbitals often changes a share by 10 to 60% of itself, and typically moves a centre by 0.1 eV, or by 0.3 for an early metal's d and 0.7 for a metal's p."}, "notes": ["Our DFT code projects the states on free atoms' orbitals, made orthogonal by Löwdin's method, and our own script averages over energy, so counts and shares are approximate.", "A shell's centre is the mean energy of the middle 80% of its filled states, over all its element's atoms, and its marks are the means around their 10% and 90% points. Its count includes its share of the bonds, so a formally empty shell has one too.", "Energies are from the Fermi level, and states are counted down to −17 eV. A shell may have gaps between its marks, so its centre is a mean and needn't be a level. Weight in a distant band can pull a mark far out, and the centre too.", "Densities of states are of both spins, and are converged to about 5%, except beside narrow peaks and in dips. Those at the Fermi level are averaged over about 0.1 eV, so beside a steep edge they take in its tail.", "The rest of the states lies in shells that aren't named, such as most elements' outer s, or in no orbital, as between the atoms. Most metals' empty p shells aren't projected on, so their neighbours' counts and shares take in part of that weight.", "These states are calculated without spin–orbit coupling, which would split Ta 5d."], "structure": {"cell": {"a": 3.278, "b": 4.763, "c": 9.463}, "sites": [["Zr", "2a", 0, 0, 0], ["Ta", "4j", 0.5, 0, 0.2692], ["Mo", "2c", 0.5, 0.5, 0]], "relaxed_in": "r²SCAN", "starting_structure": "a calculated one from the Alexandria database"}, "values": {"filled_shells": {"Zr 4d": {"electrons_per_atom": 3.0, "centre_eV": -1.75, "lower_mark_eV": -3.6, "upper_mark_eV": -0.3}, "Ta 5d": {"electrons_per_atom": 4.0, "centre_eV": -1.75, "lower_mark_eV": -3.5, "upper_mark_eV": -0.3}, "Mo 4d": {"electrons_per_atom": 5.4, "centre_eV": -1.77, "lower_mark_eV": -3.5, "upper_mark_eV": -0.5}}, "states_at_the_fermi_level_per_eV_per_atom": 0.96, "mean_states_per_eV_per_atom_in_ranges_from_the_fermi_level": {"−1.5 to 0 eV": 1.41, "−0.3 to 0 eV": 1.21, "0 to 0.3 eV": 0.88, "0 to 1.5 eV": 0.6}, "shares_at_the_fermi_level_percent": {"Ta 5d": 49, "Zr 4d": 18, "Mo 4d": 18, "the rest": 15}, "states_at_the_fermi_level_per_eV_per_atom_of_its_element": {"Zr 4d": 0.7, "Ta 5d": 0.94, "Mo 4d": 0.7}}, "ground_state": {"method": "r²SCAN", "program": "our DFT code", "energy_above_hull_meV_per_atom": 101, "magnetic_order": "none"}, "notes_on_the_results": {"notes": ["Within 1.5 eV of the Fermi level the density of states, per eV and atom and averaged over about 0.1 eV, is highest (1.81) at −1.35 eV. It stays above half of that from −1.88 to +0.13 eV, which reaches beyond those 1.5 eV. Within 1.5 eV of the Fermi level it is lowest (0.41) at +1.35 eV."]}, "run_times": {"this_property": ["Our DFT code, r²SCAN single point with density of states (4 atoms, 11×11×11 k-mesh, 21×21×21 k-mesh for the density of states): 15 s on 16 vCPUs (AMD EPYC)."]}}